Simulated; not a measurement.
{"formula": "SrMoO4", "space_group": "I4_1/a", "property": "a first look at the phonon spectrum and its stability", "method": {"name": "harmonic phonons in a learned potential, starting from the crystal as relaxed in r²SCAN", "program": "the learned potential PET-OMat", "settings": {"potential": "PET-OMat"}, "run_in": "PET-OMat", "by_quantity": ["standard entropy: PET-OMat, harmonic, on a structure that the potential relaxed and DFT didn't, at 298 K", "heat capacity: PET-OMat, harmonic, at constant volume, on a structure that the potential relaxed and DFT didn't, at 298 K", "highest phonon at Γ without LO–TO splitting: PET-OMat, harmonic, on a structure that the potential relaxed and DFT didn't"], "in_general": "The potential, and not DFT, relaxes the crystal. Force constants come from moving each atom in a supercell. A potential has no electric fields or spins, so the LO–TO splitting is missing. In PET-MAD, 14 of 217 non-magnetic crystals known at room temperature have imaginary modes, and nine in ten of the stable ones' entropies lie within 8% of measured ones (CRC Handbook; Robie and Hemingway, 1995). The potential gives the forces, and no DFT is run. Our own scripts relax the crystal, and find the force constants and frequencies at the calculated wavevectors. phonopy interpolates, and the scripts sum over its modes."}, "notes": ["Dispersion: every mode's frequency in cm⁻¹ along three lines from Γ, in the reciprocal axes of the conventional cell, up to the wave that doubles the primitive cell. A point with * is interpolated."], "values": {"has_no_imaginary_phonon_by_a_learned_potential": true, "lowest_optical_phonon_at_Γ_(negative_if_imaginary)_by_a_learned_potential_in_cm⁻¹": 93, "highest_phonon_at_Γ_without_the_LO_shift_by_a_learned_potential_in_cm⁻¹": 818, "lowest_phonon_among_the_waves_that_double_the_cell_(negative_if_imaginary)_by_a_learned_potential_in_cm⁻¹": 60, "most_imaginary_phonon_(negative_or_0_if_there_is_none)_by_a_learned_potential_in_cm⁻¹": 0, "top_of_the_phonon_spectrum_by_a_learned_potential_in_cm⁻¹": 848, "mean_phonon_frequency_by_a_learned_potential_in_cm⁻¹": 331, "ratio_of_the_lowest_phonon_gap's_upper_edge_to_its_lower_(1_if_there_is_no_gap)_by_a_learned_potential": 1.11, "zero-point_energy_by_a_learned_potential_in_meV_per_atom": 61.6, "vibrational_entropy_at_298_K_by_a_learned_potential_in_J/(K·mol_of_atoms)": 24.1, "harmonic_heat_capacity_at_298_K_by_a_learned_potential_in_J/(K·mol_of_atoms)": 19.6}, "structure": {"origin_choice": 2, "cell": {"a": 5.411, "c": 11.987}, "sites": [["Sr", "4a", 0, 0.25, 0.125], ["Mo", "4b", 0, 0.25, 0.625], ["O", "16f", 0.138, 0.0137, 0.7065]], "relaxed_in": "r²SCAN", "starting_structure": "a measured one from the Crystallography Open Database"}, "notes_on_the_results": {"notes": ["Harmonic phonons in the learned potential PET-OMat, which learned PBE, from moving each atom in a supercell at least 10 Å across. The potential itself relaxed the crystal, to 15.16 Å³ per atom, and every value here is for that structure, which DFT didn't relax. The potential has no electric fields, so a polar insulator's LO–TO splitting is missing, and the top of its spectrum may be too low. PET-OMat learned the oxides and fluorides of Mo with a Hubbard U.", "Stability: no mode is imaginary at the wavevectors that were calculated, and the interpolation finds none between them, though it can miss a weak instability to a uniform strain.", "At Γ the optical modes are at 93, 107 (×2), 124 (×2), 125 (×2), 136, 146 (×2), 147, 174, 216 (×2), 225, 251, 297 (×2), 308, 309, 352, 358 (×2), 375, 383, 726, 736 (×2), 745 (×2), 785, 815 and 818 cm⁻¹. The whole spectrum's top is 848 cm⁻¹.", "On the zone's boundary, where a wave doubles the cell, the lowest mode at each point is 60 cm⁻¹ at q = (0, 0, 1), 67 cm⁻¹ at q = (1/2, 0, 1/2) and 76 cm⁻¹ at q = (1/2, 1/2, 0). The softest has 42% of its kinetic energy on Mo, 32% on Sr and 26% on O, and moves the atoms mostly perpendicular to c. Here q is in the reciprocal axes of the conventional cell.", "Branches, with each element's share of their kinetic energy: 18 from 0 to 225 cm⁻¹ (44% O, 33% Sr, 23% Mo); 10 from 251 to 385 cm⁻¹ (93% O); 8 from 720 to 848 cm⁻¹ (84% O, 16% Mo). The widest gap between them spans 335 cm⁻¹. The lowest gap runs from 225 to 251 cm⁻¹, and the frequency of its upper edge is 1.11 times that of its lower edge.", "The mean frequency is 331 cm⁻¹. By element it is 121 for Sr, 269 for Mo and 399 for O. At 298 K the root-mean-square displacement along one axis, averaged over all directions, is 0.093 Å for Sr, 0.087 Å for Mo and 0.113 Å for O.", "The zero-point energy is 61.6 meV per atom, and the vibrational free energy, with it, is 25 meV per atom at 298 K, −76 at 600 K and −265 at 1000 K. At 298 K the entropy is 24.1 and the heat capacity at constant volume 19.6 J/(K·mol of atoms), which is 78% of 3R. These leave out anharmonicity, thermal expansion and any part of the electrons or spins.", "Along (ζ, 0, 0), ζ = 0: 0 (×3), 93, 107 (×2), 124 (×2), 125 (×2), 136, 146 (×2), 147, 174, 216 (×2), 225, 251, 297 (×2), 308, 309, 352, 358 (×2), 375, 383, 726, 736 (×2), 745 (×2), 785, 815, 818; ζ = 1/2*: 63, 75, 87, 90, 102, 106, 115, 122, 128, 131, 139, 145, 171, 176, 180, 187, 200, 212, 283, 291, 303, 325, 326, 343, 354, 361, 364, 376, 725, 733, 744, 754, 770, 817, 820, 845; ζ = 1: 60 (×2), 76 (×2), 97 (×2), 112 (×2), 136 (×2), 140 (×2), 156 (×2), 185 (×2), 195 (×2), 304 (×2), 314 (×2), 332 (×2), 363 (×2), 372 (×2), 721 (×2), 759 (×2), 806 (×2), 830 (×2).", "Along (ζ, ζ, 0), ζ = 0: as above; ζ = 1/4*: 45, 55, 80, 94, 96, 104, 115, 119, 126, 127, 146, 149, 160, 175, 184, 194, 208, 221, 260, 289, 298, 317, 335, 340, 346, 361, 367, 385, 731, 739, 749, 756, 762, 787, 818, 829; ζ = 1/2: 76 (×2), 91 (×2), 102 (×2), 107 (×2), 132 (×2), 146 (×2), 169 (×2), 184 (×2), 206 (×2), 281 (×2), 310 (×2), 344 (×2), 349 (×2), 374 (×2), 737 (×2), 758 (×2), 791 (×2), 822 (×2).", "Along (0, 0, ζ), ζ = 0: as above; ζ = 1/2*: 34 (×2), 69, 93 (×2), 95, 118 (×2), 130 (×2), 141, 143, 152 (×2), 172, 207 (×2), 210, 276, 300 (×2), 319, 320, 341, 361 (×2), 374, 378, 726 (×2), 754 (×2), 767, 790, 817, 834; ζ = 1: 60 (×2), 76 (×2), 97 (×2), 112 (×2), 136 (×2), 140 (×2), 156 (×2), 185 (×2), 195 (×2), 304 (×2), 314 (×2), 332 (×2), 363 (×2), 372 (×2), 721 (×2), 759 (×2), 806 (×2), 830 (×2)."]}, "run_times": {"this_calculation": ["The learned potential PET-OMat, relaxation, and finite-displacement phonons in a supercell (96 atoms, 72 displacements): 30 s on 4 vCPUs (AMD EPYC).", "phonopy, phonon spectrum and thermal properties from given force constants (12 atoms): 2 s on 4 vCPUs (AMD EPYC).", "phonopy, phonon dispersion from given force constants (12 atoms): 2 s on 4 vCPUs (AMD EPYC).", "Together these used 2.3 vCPU-minutes."]}}